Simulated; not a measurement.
{"formula": "Bi3AsS3", "space_group": "P2_1/m", "property": "Seebeck coefficient against doping and temperature", "of": {"carriers": "electrons"}, "method": {"name": "Boltzmann equation at a constant relaxation time, on HSE06's bands with spin–orbit coupling, as our own script fitted them to its levels and r²SCAN's", "program": "The DFT code and BoltzTraP2 26.3.1", "known_error": "In our tests on five undoped semimetals at 300 K, it had the wrong sign in two, and missed the measured coefficients by 8 to 79 μV/K, while it gave another, Fe₂VAl, a false gap of about 1 eV. In later tests with the DFT code on ScAs and WSi₂, whose bands overlap by over 1 eV, it had the right signs, and missed their small coefficients by up to 7 μV/K. In our tests on 16 doped crystals with gaps under 1 eV in r²SCAN, it missed 66 measured coefficients by 20 μV/K in the median, and nine in ten by under 70. Our checks add no k-points between the lines that a note describes, so a value can occasionally be off by several times what they show, above all where many bands cross near an edge, as in a supercell."}, "notes": ["Each mass is that of one parabolic band with as many electrons and the same conductivity or Seebeck coefficient. Those are of the electrons alone, and count the undoped crystal's own among them.", "The values without an axis are for grains of all orientations side by side. In so low a symmetry the axes are the conductivity's principal ones, which are found anew at each doping and temperature.", "While one sign of carrier conducts, the coefficient depends on how the relaxation time changes with energy, and not on its length. The second set of values has scattering in proportion to the density of states, which in doped crystals missed measurements by more, nearly always falling short, and sometimes had the wrong sign.", "Doping only moves the Fermi level in the static crystal's bands, which is crude at 10²¹ per cm³. Phonon drag and polarons are left out, and whether the crystal can be so doped or so heated isn't calculated.", "The remaining notes are on the crystal's structure and ground state.", "Without spin–orbit coupling, the gap in r²SCAN+rVV10 of a compound of Pb, Bi or Po can be far wider than the real one, as it is in PbTe and Bi₂Te₃.", "With spin–orbit coupling a gap in r²SCAN+rVV10 is usually too narrow, so it needn't be nearer the real one than the gap without."], "caution": "Some of these results are doubtful; see the notes after them.", "values": {"net_doping_per_cm3": [1e+18, 1e+19, 1e+20, 1e+21], "seebeck_coefficient_microvolt_per_K": {"300 K": [-57, -98, -47, null], "600 K": [16, -65, -104, null], "900 K": [8, -24, -136, null]}, "seebeck_coefficient_with_scattering_by_density_of_states_microvolt_per_K": {"300 K": [-119, -42, -4, null], "600 K": [-68, -59, -5, null], "900 K": [-49, -47, -22, null]}, "seebeck_coefficient_by_axis_microvolt_per_K": {"best conducting": {"300 K": [-49, -98, -52, null], "600 K": [11, -70, -102, null], "900 K": [-6, -36, -133, null]}, "second": {"300 K": [-58, -94, -41, null], "600 K": [34, -51, -110, null], "900 K": [32, -3, -145, null]}, "third": {"300 K": [-142, -116, -33, null], "600 K": [-34, -100, -82, null], "900 K": [6, -26, -120, null]}}, "conductivity_over_relaxation_time_1e18_per_ohm_m_s": {"300 K": [0.79, 2.8, 12, null], "600 K": [3.0, 3.4, 12, null], "900 K": [6.2, 6.4, 12, null]}, "conductivity_over_relaxation_time_by_axis_1e18_per_ohm_m_s": {"best conducting": {"300 K": [1.4, 4.9, 22, null], "600 K": [5.3, 6.0, 22, null], "900 K": [11, 11, 22, null]}, "second": {"300 K": [0.83, 2.9, 10, null], "600 K": [3.1, 3.5, 11, null], "900 K": [6.6, 6.7, 12, null]}, "third": {"300 K": [0.12, 0.57, 2.5, null], "600 K": [0.52, 0.66, 2.4, null], "900 K": [1.2, 1.2, 2.4, null]}}, "undoped_seebeck_coefficient_microvolt_per_K": {"300 K": 28, "600 K": 28, "900 K": 12}, "undoped_seebeck_coefficient_with_scattering_by_density_of_states_microvolt_per_K": {"300 K": -106, "600 K": -68, "900 K": -49}, "undoped_seebeck_coefficient_by_axis_microvolt_per_K": {"best conducting": {"300 K": 37, "600 K": 22, "900 K": -2}, "second": {"300 K": 27, "600 K": 46, "900 K": 36}, "third": {"300 K": -85, "600 K": -23, "900 K": 10}}, "undoped_conductivity_over_relaxation_time_1e18_per_ohm_m_s": {"300 K": 0.72, "600 K": 3.0, "900 K": 6.2}, "undoped_conductivity_over_relaxation_time_by_axis_1e18_per_ohm_m_s": {"best conducting": {"300 K": 1.3, "600 K": 5.3, "900 K": 11}, "second": {"300 K": 0.76, "600 K": 3.1, "900 K": 6.6}, "third": {"300 K": 0.096, "600 K": 0.51, "900 K": 1.2}}, "undoped_carriers_of_each_sign_per_cm3": {"300 K": 1.2e+18, "600 K": 7.9e+18, "900 K": 2.4e+19}, "fermi_level_above_the_conduction_band_bottom_eV": {"300 K": [0.0, 0.08, 0.25, null], "600 K": [0.02, 0.06, 0.23, null], "900 K": [0.05, 0.06, 0.2, null]}, "conductivity_mass_in_electron_masses": {"300 K": [0.083, 0.1, 0.24, null], "600 K": [0.13, 0.14, 0.24, null], "900 K": [0.19, 0.19, 0.24, null]}, "seebeck_mass_in_electron_masses": {"300 K": [0.16, 0.17, 0.34, null], "600 K": [0.21, 0.22, 0.41, null], "900 K": [0.32, 0.33, 0.47, null]}, "highest_power_factor_over_relaxation_time_1e10_W_per_m_K2_s": {"300 K": 8.3, "600 K": 26, "900 K": 45}, "doping_at_that_power_factor_per_cm3": {"300 K": 3e+20, "600 K": 4e+20, "900 K": 4e+20}, "seebeck_coefficient_at_that_power_factor_microvolt_per_K": {"300 K": -52, "600 K": -80, "900 K": -102}, "with_a_coefficient_of_at_least_100_microvolt_per_K": {"highest_power_factor_over_relaxation_time_1e10_W_per_m_K2_s": {"300 K": 2.7, "600 K": 19}, "doping_at_that_power_factor_per_cm3": {"300 K": 8e+18, "600 K": 2e+20}, "seebeck_coefficient_at_that_power_factor_microvolt_per_K": {"300 K": -107, "600 K": -100}}, "gap_of_these_bands_eV": 0.05}, "structure": {"cell": {"a": 8.153, "b": 4.124, "c": 11.46, "beta": 100.09}, "sites": [["Bi", "2e", 0.093, 0.25, 0.3542], ["Bi", "2e", 0.6017, 0.25, 0.352], ["Bi", "2e", 0.7271, 0.25, 0.9003], ["As", "2e", 0.663, 0.25, 0.6447], ["S", "2e", 0.0447, 0.25, 0.1235], ["S", "2e", 0.1647, 0.25, 0.628], ["S", "2e", 0.5217, 0.25, 0.1249]], "relaxed_in": "r²SCAN+rVV10", "starting_structure": "a calculated one from the Alexandria database"}, "ground_state": {"method": "r²SCAN+rVV10", "program": "dft", "energy_above_hull_meV_per_atom": 66, "magnetic_order": "none"}, "notes_on_the_results": {"notes": ["The bands are r²SCAN's, corrected by a fit to HSE06's own levels at 48 k-points. Near the edges the fit misses a point that is left out of it by about 9 meV, on average.", "The bands have a gap of 0.05 eV, against a gap of 0.05 eV in r²SCAN with spin–orbit coupling. A narrow gap or an overlap can change much with the method, and these results with it. HSE06 was made self-consistent on a thin k-mesh, which can widen a narrow gap by about 0.05 eV.", "Within 0.3 eV of their bottom, the conduction bands have minima at a point near k = (0.1, 0, −0.22) (2 valleys). Here k is in the reciprocal axes of the conventional cell. Valleys with a barrier of under 15 meV between them count as one. Where two bands cross, the interpolation can make the crossing look like a valley.", "The sums count the calculated bands' states within 1.2 eV of the band edges, with BoltzTraP2's limit on the Fermi function's argument (fd._FD_XMAX) set to 60. For the second set, our script finds the mean squared velocity at each energy in bins of 0.005 meV, on up to eight randomly shifted k-meshes.", "BoltzTraP2 interpolated the bands from 2,164 k-points that symmetry leaves distinct, and misses further points near the edges by about 1 meV. The crystal's lattice planes lie up to 11.3 Å apart, so each k-point near a band edge was put on a line of 16 across the zone, at right angles to those planes. As a check, the sums were repeated with lines of half as many, and with a Fourier series that is smoother from one line to the next, and on a coarser mesh of the interpolated bands, each time with other random shifts. That changes the given tables of Seebeck coefficients and conductivities by 2% or less, with a coefficient's size taken as at least 86 μV/K and at most 500.", "The undoped crystal's own electrons and holes change the coefficient by 10 μV/K or more up to 10¹⁸ per cm³ at 300 K, up to 10¹⁹ at 600 K and up to 10²⁰ at 900 K, and the second set's often at heavier doping and lower temperature too. Those values, of which some even have their sign reversed, hang on the gap, and on giving electrons and holes the same relaxation time.", "The undoped values hang on the gap, and the coefficient above all on the assumption that electrons and holes have the same relaxation time. At 300, 600 and 900 K the two sets disagree even in its sign, so the bands alone don't settle it.", "A null Seebeck coefficient at one doping is where the Fermi level would lie over 0.5 eV beyond the gap, which wasn't calculated.", "The highest power factor is sought among the dopings of 10¹⁷ to 10²¹ per cm³ that give the coefficient the carriers' own sign, and leave the Fermi level within 0.5 eV of the gap. At 300 and 600 K its coefficient is under 100 μV/K in size, so the carriers' own conduction of heat would leave a poor thermoelectric.", "The remaining notes are on the crystal's structure and ground state.", "The crystal's relaxation moved far from the starting structure."]}, "run_times": {"this_property": ["r²SCAN single point, 2 runs (14 atoms): 9 s (24 k-points) and 19 s (100 k-points) on 4 vCPUs (AMD EPYC).", "r²SCAN single point with band energies, 4 runs (14 atoms, 60 k-points): from 10 s (bands at 50 k-points) to 17 s (bands at 122 k-points) on 16 vCPUs (AMD EPYC), summing to 52 s.", "r²SCAN+SOC single point with band energies, 12 runs (14 atoms, 48 k-points): from 17 s (bands at 6 k-points) to 65 s (bands at 85 k-points) on 16 vCPUs (AMD EPYC), summing to 9.3 min.", "Gaussian-process model of a hybrid's correction to the bands, 4 runs: 2 to 4 s each on 4 vCPUs (AMD EPYC), summing to 11 s.", "HSE06+SOC single point with band energies, 4 runs (14 atoms, 12 k-points, light settings): from 76 s (bands at 9 k-points) to 1.8 min (bands at 12 k-points) on 32 vCPUs (AMD EPYC), summing to 6.2 min.", "r²SCAN+SOC single point with band energies, 16 runs (14 atoms, 48 k-points): from 51 s (bands at 91 k-points) to 6.2 min (bands at 92 k-points) on 16 vCPUs (Intel Xeon), summing to 35 min.", "BoltzTraP2, band interpolation and Boltzmann transport, 4 runs (14 atoms, 9 bands): from 45 s (1,382 irreducible k-points) to 64 s (2,164 irreducible k-points) on 4 vCPUs (AMD EPYC), summing to 3.7 min.", "BoltzTraP2, band interpolation and search for valleys (14 atoms, 9 bands, 704 irreducible k-points): 13 s on 4 vCPUs (AMD EPYC).", "Together these used 16 vCPU-hours."]}}